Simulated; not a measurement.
{"material": "amorphous SiO₂/largely crystalline HfO₂ with an oxide layer of Eu", "family": "dipole layers between amorphous silica and largely crystalline hafnia", "design": {"dopant": "Eu", "codopant": null, "share": 50}, "added_cations_1e14_per_cm2": {"Eu": 7.26}, "method": "Learned potentials made this structure. NEP89 quenched the two films, and PET-MAD relaxed them, and then, with every mass set to 25 u, melted the middle of the stack at 5000 K, held it at 3200 K for 4.5 ps, cooled it to 1400 K in 9 ps and then to 100 K, and relaxed it. r²SCAN in VASP at 420 eV (PAW, Γ point, dipole correction) then relaxed it for up to 12 steps, towards 0.12 eV/Å. Atoms tagged 0 stayed where the potentials put them, and those tagged 2 moved as one body. A threshold shift is the vacuum step of a blank, which is the same stack with a layer of HfO₂, less this stack's. The learned potential is poor for open 4f shells, so it melted Y in place of Eu, and only the DFT relaxation tells the two apart. There Eu is trivalent, with its 4f electrons held in the core, so their levels are left out of the gap. Our DFT code has no PAW file of Eu, Gd or Yb with 4f in the core, so VASP calculated these cells. The undoped ones are our DFT code's.", "check_against_measurements": "This method missed its check: for six elements, differences between mean shifts were 0.32 V off, where 0.25 was allowed and predicting no change gives 0.44. That supports a large change's direction, and not its size. The other quantities are unchecked. No measured shift was compared for Eu.", "limits": "There is no silicon channel, gate metal or fixed charge, and the layer was put at the interface by hand. The potentials have no explicit long-range electrostatics. PET-MAD's energies favour large dipoles more than r²SCAN's do, so it probably exaggerates differences between layers. The slab's free faces can set its gap. The melt's height is fixed by an assumed volume for each oxide, which the added thickness mostly repeats.", "note": "This is one small glass. Its step scatters from glass to glass by 0.6 to 1.2 V, depending on the layer, so only the mean of many is a prediction. A state's shares are of its weight inside VASP's PAW spheres, and another division would give other shares.", "zero_of_the_shifts": "The blank only adds HfO₂ to HfO₂, which should shift nothing, yet its vacuum step lies 0.26 ± 0.05 V from that of the stack with no layer, for an unknown cause. So the zero of these shifts is unsure by about that much, and those from the blank were mostly more negative than the measured ones.", "threshold_shift_of_all_cells_V": {"mean": -0.406, "standard_error": 0.071, "cells": 128, "mean_from_the_stack_with_no_layer": -0.141}, "r2SCAN": {"vacuum_step_hafnia_less_silica_eV": -1.952, "slab_gap_eV": 3.678, "highest_filled_state_shares": {"Si": 0.0, "O": 0.9, "Hf": 0.0, "Eu": 0.1}, "lowest_empty_state_shares": {"Si": 0.0, "O": 0.13, "Hf": 0.87, "Eu": 0.01}, "threshold_shift_V": 0.12, "largest_force_left_eV_per_angstrom": 0.132, "dopants": {"Eu": {"effective_coordination_number": 5.21, "oxygen_bond_angstrom": 2.297, "share_of_its_oxygens_on_Si": 0.67, "share_of_its_oxygens_on_Hf": 0.5}}, "Si_O_Si_bridges": 36, "oxygens_on_one_Si": 24, "O_O_bonds": 0}, "structure_from_the_learned_potentials": {"cell_angstrom": [10.5, 10.5, 30.0], "elements": "Si O O O O Si O Si O O O O O O O O Si O O O O Si Si O Si Si Si Si O O O O O O O O O Si O O O Si Si O O O Si O Si Si Si Si O O Si O O O O O O O Si Si O O Si Si O Si O O Hf O O O Hf O O Hf O Hf Hf Hf O O O Hf Hf Hf O O O O O O O O O O O Hf O Hf Hf O O O Hf Hf O Hf O Hf O O O O O Hf Hf O O O O O Hf O O O O Hf Hf O Hf O O O O O O O Hf Hf O Eu O O O Eu O Eu Eu Eu Eu Eu Eu O O O O O O O", "tags": "11111001100110100000000001110111011111111100100110011011011010110000000121211111112121121212121212212222112111111121222221222111221221112222122211111111111111111111", "positions_angstrom": [[2.753, 10.337, 11.446], [5.341, 4.745, 11.952], [6.38, 0.169, 13.046], [3.072, 8.966, 12.239], [4.251, 0.08, 10.767], [8.188, 0.898, 7.136], [1.486, 5.811, 5.487], [5.33, 3.956, 13.353], [0.557, 6.723, 16.794], [5.612, 6.841, 7.483], [10.018, 4.666, 8.746], [3.93, 3.423, 13.88], [7.426, 5.114, 18.237], [2.063, 1.444, 8.107], [8.888, 9.153, 10.647], [3.98, 1.221, 6.158], [5.26, 0.381, 6.729], [0.76, 6.857, 7.802], [5.217, 0.581, 8.329], [10.128, 4.132, 6.24], [8.543, 2.496, 7.462], [6.962, 6.324, 8.282], [1.515, 7.2, 6.396], [6.756, 0.891, 6.324], [4.861, 9.972, 9.438], [10.256, 4.066, 13.121], [9.887, 1.503, 11.471], [7.28, 1.457, 13.165], [9.312, 0.175, 6.161], [3.547, 6.613, 14.552], [2.129, 1.299, 15.656], [9.035, 5.019, 12.978], [3.102, 7.544, 6.61], [0.444, 7.989, 11.974], [1.208, 4.804, 13.412], [6.468, 2.846, 13.296], [6.292, 9.386, 10.084], [9.085, 2.465, 15.501], [1.777, 10.278, 10.145], [10.314, 1.46, 9.874], [6.383, 5.629, 9.646], [5.089, 6.579, 15.01], [1.259, 4.335, 6.2], [4.125, 8.691, 8.744], [1.578, 5.768, 10.05], [7.865, 5.227, 7.416], [2.407, 1.551, 6.476], [10.352, 0.131, 12.202], [0.078, 8.022, 17.62], [0.943, 5.465, 8.623], [9.067, 4.085, 7.495], [7.82, 9.148, 9.464], [6.828, 7.003, 11.886], [0.387, 9.993, 8.026], [9.768, 9.068, 12.056], [8.339, 3.703, 16.253], [1.448, 0.438, 5.78], [8.324, 1.686, 11.901], [2.038, 4.718, 19.064], [7.754, 7.709, 8.715], [0.147, 2.864, 12.05], [8.077, 10.421, 8.481], [5.758, 6.079, 11.093], [1.785, 3.894, 17.688], [0.643, 8.482, 5.843], [5.111, 9.277, 6.404], [0.287, 9.986, 6.403], [4.492, 8.036, 7.288], [2.027, 2.975, 5.743], [0.948, 0.635, 9.027], [1.867, 4.512, 7.703], [0.374, 0.491, 19.112], [8.456, 9.765, 22.975], [1.95, 2.34, 18.139], [4.575, 9.758, 24.461], [0.053, 9.312, 16.703], [9.439, 1.107, 20.291], [4.445, 1.291, 19.259], [8.331, 6.277, 15.88], [2.52, 7.806, 20.222], [2.848, 4.126, 16.472], [4.612, 9.773, 18.546], [0.621, 1.004, 24.072], [0.968, 0.553, 17.094], [7.341, 1.016, 22.692], [0.415, 4.202, 16.888], [5.933, 5.763, 20.246], [5.872, 1.011, 24.085], [7.587, 4.552, 20.244], [3.213, 6.249, 22.981], [6.059, 2.447, 16.442], [1.766, 9.751, 24.499], [6.003, 3.225, 20.499], [4.575, 6.253, 24.462], [2.658, 10.452, 18.12], [1.767, 6.249, 24.5], [7.632, 1.073, 19.18], [7.02, 6.265, 24.513], [1.77, 2.75, 24.498], [8.419, 6.372, 20.879], [4.625, 4.509, 22.497], [0.623, 8.002, 24.076], [4.621, 1.006, 22.5], [0.622, 4.502, 24.075], [0.664, 4.472, 20.61], [9.638, 1.456, 16.635], [4.578, 2.761, 24.454], [8.473, 2.796, 20.953], [6.299, 4.354, 16.688], [9.714, 7.798, 20.391], [4.864, 4.108, 18.167], [2.284, 1.191, 19.948], [3.323, 6.109, 20.901], [9.304, 5.392, 17.285], [9.868, 1.016, 22.488], [3.191, 2.852, 20.87], [9.872, 8.01, 22.492], [4.625, 8.001, 22.503], [9.825, 9.765, 24.446], [5.872, 4.511, 24.087], [8.458, 6.265, 22.981], [2.757, 9.776, 20.786], [7.343, 8.013, 22.695], [7.021, 2.763, 24.507], [7.018, 9.763, 24.504], [8.952, 9.678, 20.824], [4.381, 4.438, 20.125], [5.654, 9.786, 20.3], [2.094, 1.002, 22.684], [9.826, 6.26, 24.454], [6.526, 9.073, 17.912], [8.456, 2.766, 22.976], [3.211, 9.752, 22.982], [9.652, 4.619, 19.368], [6.055, 1.15, 20.537], [8.088, 1.446, 14.658], [9.87, 4.513, 22.491], [2.099, 8.0, 22.691], [7.343, 4.518, 22.696], [2.095, 4.501, 22.686], [5.019, 0.144, 16.772], [9.829, 2.761, 24.448], [5.874, 8.009, 24.09], [3.211, 2.753, 22.977], [4.435, 7.012, 11.111], [2.064, 2.415, 13.797], [8.8, 8.722, 13.288], [0.775, 6.57, 20.794], [5.362, 6.342, 16.599], [1.842, 5.649, 15.339], [2.499, 1.105, 12.339], [8.035, 6.818, 13.752], [7.15, 0.454, 16.922], [5.456, 8.838, 12.343], [2.242, 6.905, 11.676], [3.975, 2.0, 16.958], [6.188, 7.1, 18.516], [5.834, 5.059, 14.572], [0.653, 2.437, 20.611], [10.216, 3.044, 14.475], [0.894, 8.292, 19.023], [5.933, 7.738, 14.312], [9.185, 7.43, 18.348], [3.972, 7.85, 18.842]]}, "structure_after_r2SCAN": {"cell_angstrom": [10.5, 10.5, 30.0], "elements": "Si O O O O Si O Si O O O O O O O O Si O O O O Si Si O Si Si Si Si O O O O O O O O O Si O O O Si Si O O O Si O Si Si Si Si O O Si O O O O O O O Si Si O O Si Si O Si O O Hf O O O Hf O O Hf O Hf Hf Hf O O O Hf Hf Hf O O O O O O O O O O O Hf O Hf Hf O O O Hf Hf O Hf O Hf O O O O O Hf Hf O O O O O Hf O O O O Hf Hf O Hf O O O O O O O Hf Hf O Eu O O O Eu O Eu Eu Eu Eu Eu Eu O O O O O O O", "tags": "11111001100110100000000001110111011111111100100110011011011010110000000121211111112121121212121212212222112111111121222221222111221221112222122211111111111111111111", "positions_angstrom": [[2.708, 10.423, 11.411], [5.022, 4.831, 11.833], [6.281, 0.424, 13.102], [3.007, 9.137, 12.327], [4.227, 0.095, 10.745], [8.188, 0.898, 7.136], [1.486, 5.811, 5.487], [5.269, 4.059, 13.224], [-0.047, 7.102, 16.367], [5.612, 6.841, 7.483], [10.018, 4.666, 8.746], [4.035, 3.339, 13.936], [7.266, 5.031, 18.142], [2.063, 1.444, 8.107], [8.905, 9.146, 10.64], [3.98, 1.221, 6.158], [5.26, 0.381, 6.729], [0.76, 6.857, 7.802], [5.217, 0.581, 8.329], [10.128, 4.132, 6.24], [8.543, 2.496, 7.462], [6.962, 6.324, 8.282], [1.515, 7.2, 6.396], [6.756, 0.891, 6.324], [4.861, 9.972, 9.438], [10.213, 4.255, 12.925], [9.802, 1.549, 11.388], [7.248, 1.668, 13.033], [9.312, 0.175, 6.161], [3.305, 6.662, 14.114], [1.95, 1.444, 15.473], [9.011, 5.242, 12.976], [3.102, 7.544, 6.61], [0.354, 8.056, 12.205], [1.196, 4.972, 13.074], [6.538, 3.121, 13.043], [6.302, 9.414, 10.084], [9.068, 2.823, 15.332], [1.739, 10.223, 10.127], [10.307, 1.474, 9.83], [6.354, 5.67, 9.657], [4.779, 6.69, 14.775], [1.259, 4.335, 6.2], [4.125, 8.691, 8.744], [1.546, 5.78, 10.059], [7.865, 5.227, 7.416], [2.407, 1.551, 6.476], [10.263, 0.218, 12.206], [-0.33, 8.345, 17.369], [0.943, 5.465, 8.623], [9.067, 4.085, 7.495], [7.825, 9.15, 9.46], [6.692, 6.987, 11.949], [0.387, 9.993, 8.026], [9.676, 9.142, 12.115], [8.284, 4.128, 15.902], [1.448, 0.438, 5.78], [8.216, 1.701, 11.7], [1.934, 5.056, 18.824], [7.754, 7.709, 8.715], [-0.033, 2.969, 11.939], [8.077, 10.421, 8.481], [5.629, 6.159, 11.045], [1.638, 4.203, 17.471], [0.643, 8.482, 5.843], [5.111, 9.277, 6.404], [0.287, 9.986, 6.403], [4.492, 8.036, 7.288], [2.027, 2.975, 5.743], [0.948, 0.635, 9.027], [1.867, 4.512, 7.703], [0.26, 0.797, 18.975], [8.273, 10.138, 22.744], [1.783, 2.65, 17.914], [4.392, 10.131, 24.231], [-0.398, 9.728, 16.59], [9.29, 1.467, 20.082], [4.263, 1.616, 19.091], [7.527, 6.494, 16.164], [2.326, 8.148, 19.933], [2.586, 4.418, 16.16], [4.49, 10.099, 18.4], [0.439, 1.376, 23.841], [0.81, 0.824, 16.956], [7.158, 1.389, 22.461], [0.234, 4.609, 16.797], [5.736, 6.099, 19.898], [5.69, 1.384, 23.855], [7.37, 4.894, 20.128], [3.03, 6.622, 22.75], [6.05, 2.734, 16.201], [1.584, 10.124, 24.269], [5.772, 3.591, 20.358], [4.393, 6.625, 24.232], [2.504, 10.759, 17.945], [1.585, 6.621, 24.269], [7.492, 1.421, 18.983], [6.838, 6.637, 24.283], [1.588, 3.122, 24.268], [8.216, 6.735, 20.685], [4.443, 4.881, 22.267], [0.441, 8.374, 23.846], [4.439, 1.379, 22.269], [0.44, 4.874, 23.845], [0.608, 4.844, 20.417], [9.577, 1.91, 16.559], [4.396, 3.133, 24.224], [8.264, 3.13, 20.738], [6.154, 4.635, 16.487], [9.517, 8.134, 20.191], [4.659, 4.315, 17.931], [2.14, 1.535, 19.731], [3.107, 6.464, 20.67], [9.049, 5.608, 17.251], [9.686, 1.388, 22.258], [2.966, 3.25, 20.649], [9.69, 8.382, 22.262], [4.443, 8.373, 22.272], [9.643, 10.137, 24.216], [5.689, 4.884, 23.857], [8.276, 6.637, 22.75], [2.571, 10.1, 20.563], [7.161, 8.385, 22.464], [6.839, 3.135, 24.277], [6.835, 10.135, 24.274], [8.812, 10.041, 20.616], [4.194, 4.795, 19.849], [5.52, 10.175, 20.142], [1.912, 1.374, 22.453], [9.644, 6.632, 24.223], [6.4, 9.409, 17.777], [8.274, 3.138, 22.746], [3.029, 10.125, 22.752], [9.538, 5.042, 19.213], [5.91, 1.532, 20.332], [8.16, 1.758, 14.454], [9.687, 4.886, 22.261], [1.916, 8.372, 22.46], [7.16, 4.891, 22.466], [1.912, 4.873, 22.455], [4.914, 0.424, 16.612], [9.646, 3.134, 24.218], [5.692, 8.381, 23.859], [3.028, 3.125, 22.747], [4.382, 7.18, 11.003], [2.019, 2.605, 13.627], [8.58, 8.87, 13.273], [0.58, 6.937, 20.597], [4.835, 6.418, 16.367], [1.467, 5.957, 15.077], [2.419, 1.314, 12.084], [7.835, 6.923, 13.839], [7.114, 0.734, 16.72], [5.398, 9.019, 12.353], [2.218, 6.958, 11.719], [3.866, 2.296, 16.652], [6.138, 7.349, 18.025], [5.701, 5.274, 14.343], [0.452, 2.83, 20.368], [10.283, 3.372, 14.38], [0.664, 8.496, 18.679], [5.679, 7.926, 14.313], [8.848, 7.74, 18.202], [3.784, 8.207, 18.608]]}, "run_times": ["melt and quench of 2 cells with the learned potential PET-MAD, 64 runs (164 atoms): 2,331 to 5,099 s each on 4 vCPUs (AMD EPYC, Intel Xeon).", "r²SCAN relaxation in VASP, 128 runs (164 atoms): 930 to 4,250 s each on 16 vCPUs (AMD EPYC, Intel Xeon).", "HSE06 single point in VASP, 4 runs (164 atoms): 1,273 to 1,551 s each on 16 vCPUs (AMD EPYC)."]}